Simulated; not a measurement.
{"material": "perovskite SrTiO₃, as a (001) film at 0% biaxial strain", "wanted": "its permittivity, soft modes and gap, as a capacitor's dielectric", "series": ["perovskite SrTiO₃, as a (001) film under biaxial strain: the strain changes", "perovskite SrTiO₃, as a (hkl) film at 0% biaxial strain: the film's plane changes", "perovskite ATiO₃, as a (001) film at 0% biaxial strain: A changes", "perovskite SrMO₃, as a (001) film at 0% biaxial strain: M changes"], "method": "Plane-wave PAW DFT in VASP 6.6.1 (a patched build, r10), at 0 K and without spin, in a neutral periodic cell, Sr₄Ti₄O₁₂. It has a cutoff of 600 eV, mostly the GW potentials, a correction for Pulay stress, and 16 k-points, moved a quarter of a step off Γ. The learned potential PET-MAD searched for distortions from 34 shaken starts, in 2 orientations, and PBEsol relaxed its lowest 3 minima and went on from the lowest. Each functional relaxed the atoms and the lattice itself, and went on downhill wherever a vibration at Γ was unstable, alone or with a strain, whose stiffness was taken from the learned potential. So only distortions with this cell's period were tried. The film is a bulk cell with no surfaces, which can stretch and shear out of its plane. Its strain is counted from the stress-free cell's lattice in the same functional, made cubic at its own volume, and is positive in tension. Force constants are by central differences: along all 57 directions in PBEsol, and along the soft and polar ones (12 in r²SCAN+rVV10 and 17 in the LDA) in the others, with PBEsol's between the rest. Optical permittivities and Born charges are by perturbation theory, which VASP doesn't have for meta-GGAs. So each permittivity that is labelled r²SCAN+rVV10 has that functional's structure and forces, but PBEsol's optical part and Born charges on that structure. For fields of 1 MV/cm, the atoms are relaxed at fixed strain under the field's forces on their zero-field Born charges, with the symmetry that the field leaves. Gaps are on a finer mesh through Γ. A hybrid's is for the r²SCAN+rVV10 structure, as PBEsol's gap there plus the hybrid's change from it on a coarse mesh. The dielectric-dependent hybrid is PBE0 with its share of exact exchange set to 1 over PBEsol's mean optical permittivity there.", "definitions": "Permittivities are relative and at fixed strain, for one domain with classical ions at 0 K, and have no part from moving walls, hopping defects or carriers. a, b and c are the conventional axes of the ideal perovskite structure, as this cell deforms them. Where it shears them, values along a, b and c are along the three perpendicular directions that lie nearest to them. A mean is a third of the trace. A numerical range is for every force constant being 0.1 eV/Å² stiffer or softer, and a permittivity is given as over a value where a direction that carries a dipole is too flat to resolve. The permittivity between two fields is the change in electric displacement over the change in field, each applied to the relaxed cell. An axis's soft mode is the lowest transverse vibration that gives at least a tenth of the ions' permittivity along it, or else the one that gives most. Where several give about a tenth, a slight change in the forces can change which that is. Even with no strain, a film's plane can split equal vibrations, and so their share. Vibrations within 5 per cm of each other count as one. A negative frequency is an imaginary one. A polar distortion is one that allows a polarisation which the ions on their ideal sites wouldn't, and may be only a dopant's off-centring. Shifts are from the nearest ideal sites, less the anions' mean shift. Their polarisation has no part from the electrons, and includes that of the atoms that move around a dopant or vacancy, which isn't ferroelectricity. Space groups hold within 0.012 Å, and coordinations are Hoppe's effective ones. A cell's framework is the bonds of the cations on Ti's sites, up to 1.3 times each one's mean length. The cell counts as its phase while it keeps most of the ideal framework's bonds, gains few others, and keeps roughly its shape, so it may be tilted, distorted, or rebuilt around a dopant.", "known_errors": ["Against measurements, where the first method is judged by marks that were set beforehand. In these checks alone, a cell with any polar distortion counts as having a 1/ε of 0, since none of the measured crystals is ferroelectric.", "1/ε of titanates and KTaO₃ at room temperature, in r²SCAN+rVV10, PBEsol and the LDA: 5 values are off by a mean 46%, 61% and 32%, or with signs −43%, −61% and −12% (mark 20%). That misses. Scored again afterwards, with each polar cell's own permittivity: 5 values are off by a mean 36%, 42% and 32%, or with signs −33%, −41% and −12%.", "1/ε of rutile, titanates and BaZrO₃ under 50 K, in r²SCAN+rVV10, PBEsol and the LDA: 6 values are off by a mean 32%, 49% and 31%, or with signs −27%, −49% and −2.7% (mark 20%). That misses.", "1/ε between undoped oxides or their axes, in r²SCAN+rVV10, PBEsol and the LDA: 20 changes are off by 23%, 24% and 26% of their mean size (mark 50%); the sign is right in 20, 20 and 20 of 20 (mark 80%). That passes. Scored again afterwards, with each polar cell's own permittivity: 20 changes are off by 24%, 26% and 26% of their mean size; the sign is right in 20, 19 and 20 of 20.", "Whether a crystal, alloy or strained film is ferroelectric when cold, in r²SCAN+rVV10, PBEsol and the LDA: it's right in 17, 15 and 17 of 19 (mark 80%). That passes.", "Anatase's soft mode under strain, with no measurement on strained rutile, in r²SCAN+rVV10, PBEsol and the LDA: 3 changes are off by 113%, 121% and 62% of their mean size (mark 50%); the sign is right in 3, 3 and 3 of 3 (mark 100%). That misses.", "SrTiO₃'s permittivity between ±1 MV/cm at room temperature, from a fit that is probably extrapolated, and which of two directions in rutile a field lowers more, in r²SCAN+rVV10, PBEsol and the LDA: 1 value is off by 39%, 54% and 17%, or with signs 39%, 54% and 17% (mark 30%); the sign is right in 1, 1 and 1 of 1 (mark 100%). That misses.", "Undoped oxides' soft modes at room temperature, in r²SCAN+rVV10, PBEsol and the LDA: 11 values are off by a mean 17%, 27% and 15%, or with signs −14%, −27% and −9% (mark 15%). That misses.", "Lattice constants from rutile to RuO₂, IrO₂ and SnO₂, in r²SCAN+rVV10, PBEsol and the LDA: 6 changes are off by 10%, 17% and 16% of their mean size (mark 20%); the sign is right in 6, 6 and 6 of 6 (mark 100%). That passes.", "Undoped oxides' lattice constants at room temperature, in r²SCAN+rVV10, PBEsol and the LDA: 12 values are off by a mean 0.2%, 0.3% and 1.2%, or with signs −0.2%, −0.3% and −1.2% (mark 0.5%). That passes.", "Undoped oxides' optical permittivity, which for the first method is PBEsol's on its structure, in r²SCAN+rVV10, PBEsol and the LDA: 7 values are off by a mean 15%, 16% and 15%, or with signs 15%, 16% and 15% (mark 10%). That misses.", "Undoped oxides' gaps, mostly optical ones, in HSE06, the dielectric-dependent hybrid, r²SCAN+rVV10, PBEsol and the LDA: 18 values are off by a mean 8%, 6%, 29%, 42% and 40%, or with signs −2.6%, 3.0%, −29%, −42% and −40% (mark 10%); 11 changes are off by 38%, 20%, 38%, 48% and 43% of their mean size (mark 50%); the sign is right in 10, 11, 10, 9 and 10 of 11 (mark 80%). That passes.", "Undoped SrTiO₃ is slightly ferroelectric here in r²SCAN+rVV10 and PBEsol, but not in the LDA, so a change that undoes this can raise its permittivity. The real crystal isn't polar even when cold, because of its ions' quantum motion, which is left out here.", "A ferroelectric cell's permittivity is that of one frozen domain. So a dopant or strain that makes it more polar can lower it here, and yet raise it at room temperature, by bringing the Curie point nearer. No such permittivity has a check against measurements.", "A finer k-mesh moved a soft mode's force constant by up to 0.1 eV/Å² in rutile, anatase and SrTiO₃, which is about 3% of a permittivity of 100, and 30% of one of 1,000. Equivalent axes can differ by as much. Four cases were repeated whole on finer meshes, which moved their gaps by under 1%.", "In the first 63 repeats in Quantum ESPRESSO, with other potentials, PBEsol's 1/ε differed by a median 3%. Soft crystals differed more: KTaO₃'s permittivity was about 330 here and 2,500 there, and BaO's 109 and 75.", "The learned potential slightly favours polar forms. Of the first 135 cells that were searched again from another seed, two ended lower, by 1 and 4 meV per formula unit. "], "doubts": ["Some of these results are doubtful; see the notes after them."], "static_permittivity_normal_to_the_film": {"r²SCAN+rVV10": 620, "PBEsol": 279}, "static_permittivity_along_a_b_c": {"r²SCAN+rVV10": [420, 420, 620], "PBEsol": [234, 234, 279]}, "mean_static_permittivity": {"r²SCAN+rVV10": 486, "PBEsol": 249}, "principal_static_permittivities": {"r²SCAN+rVV10": [271, 491, 700], "PBEsol": [142, 277, 328]}, "optical_permittivity_along_a_b_c": {"PBEsol on the r²SCAN+rVV10 structure": [6.21, 6.21, 6.22], "PBEsol": [6.11, 6.11, 6.12]}, "normal to the film": {"static_permittivity's_numerical_range": {"r²SCAN+rVV10": [358, "no upper bound"], "PBEsol": [199, "no upper bound"]}, "permittivity_between_fields_of_±1_MV_per_cm": {"r²SCAN+rVV10": 247, "PBEsol": 258}, "polarisation_gained_in_each_field_uC_per_cm2": {"r²SCAN+rVV10": [13.5, 29.98], "PBEsol": [10.64, 34.81]}, "energy_stored_in_each_field_J_per_cm3": {"r²SCAN+rVV10": [4.9, 4.91], "PBEsol": [4.29, 4.25]}}, "soft_mode_along_a_b_c_per_cm": {"r²SCAN+rVV10": [22, 22, 19], "PBEsol": [28, 28, 26]}, "its_share_of_the_ions'_permittivity": {"r²SCAN+rVV10": [0.19, 0.19, 0.45], "PBEsol": [0.25, 0.25, 0.37]}, "the_cell's_lowest_and_highest_optical_vibration_per_cm": {"PBEsol": [26, 822]}, "gap_eV": {"r²SCAN+rVV10": 2.4, "PBEsol": 2.12, "HSE06": 3.51, "dielectric-dependent hybrid": 3.44}, "dielectric-dependent_hybrid's_share_of_exact_exchange": 0.161, "space_group": {"r²SCAN+rVV10": "Cc, with a polar distortion", "PBEsol": "Cc, with a polar distortion", "LDA": "P1, with a polar distortion"}, "a_b_c_A": {"r²SCAN+rVV10": [3.897, 3.897, 3.899], "PBEsol": [3.893, 3.893, 3.893]}, "angles_deg": {"r²SCAN+rVV10": [90.0, 90.0, 90.0], "PBEsol": [89.9, 89.9, 90.0]}, "volume_per_formula_unit_A3": {"r²SCAN+rVV10": 59.22, "PBEsol": 59.0}, "mean_polar_shift_of_Ti_along_a_b_c_A": {"r²SCAN+rVV10": [-0.037, -0.037, 0.034], "PBEsol": [-0.052, -0.053, 0.051]}, "polarisation_of_the_ions'_shifts_by_formal_charges_uC_per_cm2": {"r²SCAN+rVV10": 9.3, "PBEsol": 13.9}, "mean_angle_at_the_anions_that_join_octahedra_deg": {"r²SCAN+rVV10": 173.0, "PBEsol": 170.3}, "as_a_film": {"normal_along_a_b_c": [0.0, 0.0, 1.0], "mean_stress_in_the_plane_GPa": {"r²SCAN+rVV10": 0.1, "PBEsol": 0.0}, "energy_over_the_stress-free_cell_meV_per_formula_unit": {"r²SCAN+rVV10": 0.0, "PBEsol": -0.3}}, "what_explains_them_in_r²SCAN+rVV10": {"by_element": {"Sr": {"mean_bond_A": 2.743, "shortest_bond_A": 2.644, "coordination": 11.7, "largest_shift_A": 0.05, "mean_PBEsol_born_charge_along_a_b_c_e": [2.54, 2.54, 2.55]}, "Ti": {"mean_bond_A": 1.949, "shortest_bond_A": 1.915, "coordination": 5.9, "largest_shift_A": 0.06, "mean_PBEsol_born_charge_along_a_b_c_e": [7.12, 7.12, 7.14]}, "O": {"largest_shift_A": 0.12, "mean_PBEsol_born_charge_along_a_b_c_e": [-3.22, -3.22, -3.23]}}, "framework's_bonds": {"ideal": 24, "lost": 0, "new": 0}, "valence_edge": {"over_the_mean_potential_at_the_oxygen_cores_eV": 122.18, "elements'_shares": {"O": 0.98}}, "conduction_edge": {"over_the_mean_potential_at_the_oxygen_cores_eV": 124.58, "elements'_shares": {"Ti": 0.93}}}, "changes": {"from": "perovskite SrTiO₃, stress-free", "1000 over the mean static permittivity": {"r²SCAN+rVV10": 0.6, "PBEsol": 0.9, "methods_agree_on_the_sign": "no"}, "the gap, in eV": {"r²SCAN+rVV10": 0.02, "PBEsol": 0.0, "HSE06": 0.02, "dielectric-dependent hybrid": 0.02, "methods_agree_on_the_sign": "too close to tell"}}, "a_further_search": "A search three times as long as the first, from another seed, ended no more than 0.5 meV per formula unit lower in PBEsol.", "r²SCAN+rVV10_structure": {"cell_A": [[3.9, 0.003, 3.899], [-3.894, 0.003, 3.899], [0.0, -7.795, 0.0]], "fractional_positions": {"Sr": "0.9999 0.0038 0.5020; 0.9998 0.0039 0.0019; 0.4998 0.5039 0.5019; 0.4999 0.5038 0.0020", "Ti": "0.9998 0.5058 0.7531; 0.9997 0.5060 0.2530; 0.4997 0.0060 0.7530; 0.4998 0.0058 0.2531", "O": "0.9798 0.5007 0.4983; 0.0205 0.4929 0.9983; 0.2586 0.2552 0.7362; 0.5205 0.9929 0.4983; 0.2417 0.2383 0.2605; 0.4798 0.0007 0.9983; 0.2416 0.7553 0.7401; 0.2586 0.7382 0.2566; 0.7586 0.2382 0.7566; 0.7417 0.7383 0.7605; 0.7416 0.2553 0.2401; 0.7586 0.7552 0.2362"}}, "notes_on_the_results": {"doubts": ["In r²SCAN+rVV10, PBEsol and the LDA a vibration that carries a dipole is so soft that the static permittivity normal to the film is uncertain by more than 20%.", "The functionals differ more than twofold on the polarisation of its ions' shifts, so their static permittivities are for different states.", "In r²SCAN+rVV10 and PBEsol a field of 1 MV/cm seems to switch the cell to another polarisation or form, which may even lie slightly lower, so the permittivity between the fields includes that jump, and may not be reversible.", "In r²SCAN+rVV10, PBEsol and the LDA the cell is polar, so its permittivity may be a frozen ferroelectric's, and far from that at room temperature.", "In r²SCAN+rVV10, PBEsol and the LDA a vibration is so flat that the space group, and the directions of any tilts or polarisation, aren't settled."]}, "run_times": ["a search with the learned potential PET-MAD, 3 runs (20 atoms): 112 to 157 s each on 16 vCPUs (AMD EPYC, Intel Xeon).", "PBEsol relaxation in VASP, 9 runs (20 atoms): 125 to 615 s each on 16 vCPUs (AMD EPYC, Intel Xeon).", "PBEsol forces on displaced atoms in VASP, 6 runs (20 atoms): 629 to 1,289 s each on 16 vCPUs (AMD EPYC, Intel Xeon).", "r²SCAN+rVV10 relaxation in VASP, 5 runs (20 atoms): 293 to 1,352 s each on 16 vCPUs (AMD EPYC, Intel Xeon).", "PBEsol permittivity and Born charges by perturbation theory in VASP, 3 runs (20 atoms): 558 to 1,308 s each on 16 vCPUs (AMD EPYC).", "r²SCAN+rVV10 forces on displaced atoms in VASP, 7 runs (20 atoms): 509 to 929 s each on 16 vCPUs (AMD EPYC, Intel Xeon).", "r²SCAN+rVV10 relaxation under constant forces in VASP, 4 runs (20 atoms): 733 to 1,317 s each on 16 vCPUs (AMD EPYC, Intel Xeon).", "r²SCAN+rVV10 levels on a fine mesh in VASP (20 atoms): 266 s on 16 vCPUs (AMD EPYC).", "PBEsol relaxation under constant forces in VASP, 2 runs (20 atoms): 344 to 760 s each on 16 vCPUs (AMD EPYC).", "PBEsol levels on a fine mesh in VASP, 3 runs (20 atoms): 176 to 217 s each on 16 vCPUs (AMD EPYC).", "LDA relaxation in VASP, 2 runs (20 atoms): 761 to 856 s each on 16 vCPUs (AMD EPYC).", "LDA forces on displaced atoms in VASP, 4 runs (20 atoms): 135 to 709 s each on 16 vCPUs (AMD EPYC, Intel Xeon).", "LDA permittivity and Born charges by perturbation theory in VASP (20 atoms): 538 s on 16 vCPUs (AMD EPYC).", "LDA relaxation under constant forces in VASP, 2 runs (20 atoms): 510 to 705 s each on 16 vCPUs (AMD EPYC).", "LDA levels on a fine mesh in VASP (20 atoms): 164 s on 16 vCPUs (AMD EPYC).", "HSE06 single point in VASP, 2 runs (20 atoms): 371 to 384 s each on 32 vCPUs (AMD EPYC).", "dielectric-dependent hybrid single point in VASP (20 atoms): 289 s on 32 vCPUs (AMD EPYC)."]}